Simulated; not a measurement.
{"formula": "CaGaTaO5", "space_group": "C2/c", "property": "lattice thermal conductivity", "of": {"temperature_K": 300}, "method": {"name": "harmonic phonons by finite displacements in r²SCAN", "program": "Our DFT code for the forces and phonopy 4.13 for the interpolation, with our own scripts for the force constants and sums", "known_error": "In our tests of r²SCAN, 11 of 136 crystals with a measured structure had an imaginary mode, and in 7 crystals whose lowest mode was at 20i to 73i cm⁻¹, VASP's lay within 9 cm⁻¹ of it."}, "notes": ["Wavevectors q are in the reciprocal axes of the conventional cell.", "The values leave out spin–orbit coupling.", "The remaining notes are on the crystal's structure and ground state.", "In a wide-gap oxide of Ti, V, Nb, Ta, Mo or W, the gap in r²SCAN is typically 0 to 15% below the measured edge of absorption, by our tests."], "caution": "Some of these results are doubtful; see the notes after them.", "values": {"conductivity_W_per_m_K": null}, "structure": {"cell": {"a": 6.757, "b": 9.067, "c": 7.418, "beta": 114.16}, "sites": [["Ca", "4e", 0, 0.3301, 0.25], ["Ga", "4e", 0, 0.6839, 0.25], ["Ta", "4a", 0, 0, 0], ["O", "4e", 0, 0.0715, 0.25], ["O", "8f", 0.1056, 0.2021, 0.6054], ["O", "8f", 0.1934, 0.4467, 0.9189]], "relaxed_in": "r²SCAN", "starting_structure": "a calculated one from the Alexandria database"}, "ground_state": {"method": "r²SCAN", "program": "our DFT code", "energy_above_hull_meV_per_atom": 6, "magnetic_order": "none"}, "notes_on_the_results": {"notes": ["No conductivity was calculated, since the Boltzmann equation needs every phonon to be real.", "There are imaginary modes at 2 of the 7 wavevectors that were calculated. The lowest calculated mode is 30i cm⁻¹ at q = (0, 2/3, 0). It has 61% of its kinetic energy on Ca, 17% on Ta and 15% on O. Ca moves furthest. So the crystal would distort at 0 K, unless zero-point motion prevents it. Heat can make such a structure stable, which harmonic phonons can't show."]}, "run_times": {"this_property": ["Our DFT code, r²SCAN single point, 32 runs (16 atoms): from 8 s (45 k-points) to 24 s (4×4×4 k-mesh) on 4 vCPUs (AMD EPYC), summing to 11 min.", "Our DFT code, r²SCAN single point, 119 runs: from 9 s to 20 s (both of those: 32 atoms, 32 k-points) on 16 vCPUs (AMD EPYC), summing to 28 min.", "Our DFT code, r²SCAN DFPT permittivity and Born charges with their ground state (16 atoms, 45 k-points, further k-points of its own for the field's response): 21 s on 16 vCPUs (AMD EPYC).", "phonopy, phonon spectrum and thermal properties from given force constants (16 atoms): 5 s on 4 vCPUs (AMD EPYC).", "phonopy, phonon density of states from given force constants (16 atoms): 3 s on 4 vCPUs (AMD EPYC).", "Together these used 8.2 vCPU-hours."]}}